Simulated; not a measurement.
{"formula": "MgCdSe2", "space_group": "P3m1", "property": "point defect", "of": {"defect": "Se on Cd's site"}, "method": {"name": "HSE06 supercell at one k-point, with the atoms held where r²SCAN+rVV10 left them after a search in PBEsol, and corrected for its size", "program": "VASP 6.6.1, with our DFT code for the band gap and the permittivities, and pydefect 0.10.1 for the correction"}, "notes": ["Charges from +4 to −2 were calculated, in a supercell of 48 atoms whose images lie 11.0 Å apart. There, at one mean-value k-point, away from Γ, VASP relaxed 30 defect structures with PBEsol, and then, with r²SCAN+rVV10, the best at each charge that the defect held. A relaxation stops, often at its first step in the second functional, once it is predicted to gain under 4 meV more in the first or 8 meV in the second, and that gain is counted. One that runs out of steps may have up to 50 meV left. The size correction (after Kumagai and Oba) uses a static permittivity of 7.8 to 8.2 by axis.", "Only the nearest neighbours are listed, so longer bonds may be left out.", "The remaining notes are on the crystal's structure and ground state.", "The gap in r²SCAN+rVV10 is typically 20 to 30% too narrow, by our tests."], "structure": {"cell": {"a": 4.262, "c": 6.922}, "sites": [["Mg", "1a", 0, 0, 0], ["Cd", "1b", "1/3", "2/3", 0.4932], ["Se", "1a", 0, 0, 0.6285], ["Se", "1b", "1/3", "2/3", 0.1111]], "relaxed_in": "r²SCAN+rVV10", "starting_structure": "a calculated one from the Open Quantum Materials Database"}, "values": {"host_band_gap_eV": 2.36, "stable_charges": [2, 1, 0, -2], "further_charges_may_be_stable": true, "transition_levels": [{"charges": "+2/+1", "above_valence_band_eV": 0.33, "below_conduction_band_eV": 2.04}, {"charges": "+1/0", "above_valence_band_eV": 0.67, "below_conduction_band_eV": 1.69}, {"charges": "0/-2", "above_valence_band_eV": 1.88, "below_conduction_band_eV": 0.48}]}, "ground_state": {"method": "r²SCAN+rVV10", "program": "our DFT code", "energy_above_hull_meV_per_atom": 13, "magnetic_order": "none"}, "notes_on_the_results": {"notes": ["VASP then ran HSE06 on five of the defect's structures and on the perfect cell, with the atoms held. Those are the states that were stable in r²SCAN or might become so, and the hybrid hasn't tested any other charge. The valence-band top is the perfect cell's highest level, moved by r²SCAN's step from its k-point to the true top, and the gap of 2.4 eV is HSE06's by our DFT code.", "As the Fermi level rises through the gap, the defect's charge goes from +2 to +1, then 0, then −2. (+2/+1) lies 0.33 eV above the valence-band top and 2.04 eV below the conduction-band bottom. (+1/0) lies 0.67 eV above the valence-band top and 1.69 eV below the conduction-band bottom. (0/−2) lies 1.88 eV above the valence-band top and 0.48 eV below the conduction-band bottom. It takes more than one electron at once, but there the charge −1 lies 0.06 eV higher, so near that a negative U isn't shown.", "Counting from the valence-band top, the study from r²SCAN+rVV10's energies, in the same gap, has (+2/+1) at 0.29 eV; (+1/0) at 0.71 eV; (0/−2) at 1.82 eV.", "At a charge of +2, it has 4 Se at 2.51 to 2.73 Å, where Cd had 4 Se at 2.64 Å. At a charge of +1, with one unpaired electron and 85% of the atoms' spin on two Se, it has 4 Se at 2.54 to 3.04 Å, where Cd had 4 Se at 2.64 Å, and lies 0.5 Å off the site. At a charge of 0, it has 3 Se at 2.55 to 2.61 Å, where Cd had 4 Se at 2.64 Å (of which 1 Se is now 3.40 Å away), and lies 0.9 Å off the site. At a charge of −2, it has 1 Se at 2.41 Å and 2 Mg at 2.60 to 2.63 Å, where Cd had 4 Se at 2.64 Å (of which 3 Se are now 3.36 to 3.81 Å away), and lies 1.9 Å off the site, and one Se atom has moved 1.3 Å away from the defect's site."], "on_the_method": {"known_error": "This sort of defect wasn't checked systematically, but donors' levels deeper than 0.1 eV were 0.3 eV from measured ones on average, and anion vacancies' 0.5 eV."}}, "run_times": {"this_property": ["Our DFT code, r²SCAN single point, 2 runs (4 atoms): 7 s (108 k-points) and 9 s (450 k-points) on 4 vCPUs (AMD EPYC).", "Our DFT code, r²SCAN single point with band energies, 2 runs (4 atoms, 108 k-points): 6 s (bands at 3 k-points) and 8 s (bands at 69 k-points) on 4 vCPUs (AMD EPYC).", "Our DFT code, HSE06 single point (4 atoms, 108 k-points): 12 s on 16 vCPUs (Intel Xeon).", "Our DFT code, r²SCAN single point with band energies (4 atoms, 240 k-points, bands at 4 k-points): 10 s on 4 vCPUs (Intel Xeon).", "Our DFT code, r²SCAN DFPT Γ-point phonons, permittivity and Born charges with their ground state (4 atoms, 196 k-points, further k-points of its own for the field's response): 58 s on 4 vCPUs (Intel Xeon).", "pydefect, finite-size charge corrections, 31 runs: 2 s each on 4 vCPUs (AMD EPYC), summing to 62 s.", "Its runs, timed or not, include those on the perfect crystal, and the semilocal search for the defect's structures."]}}